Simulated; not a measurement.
{"formula": "ScIn2F5", "space_group": "C2/c", "property": "electric field gradients and quadrupole couplings", "method": {"name": "r²SCAN", "program": "dft", "known_error": "In our tests on 74 crystals, 83 quadrupole couplings of various elements lay typically 10% from the measured ones, and within 25% four times in five, though small ones can be far off."}, "notes": ["The gradients are for atoms at rest. Vzz is the tensor's principal value of largest size. A coupling is the size of eQVzz/h, for the isotope's tabulated quadrupole moment Q (Stone, IAEA, INDC(NDS)-0833, 2021). A site's number counts its element's sites in the structure's order.", "Spin–orbit coupling is left out, which can move the gradients at and beside In. In our tests it moved some heavy elements' by next to nothing, and Bi's in Bi₂Se₃ by over half.", "The remaining notes are on the crystal's structure and ground state.", "The gap of a halide in r²SCAN is typically 25 to 35% too narrow, by our tests."], "caution": "Some of these results are doubtful; see the notes after them.", "values": {"sites": {"Sc": {"Vzz_1e21_V_per_m2": 2.78, "asymmetry": 0.64, "isotope": "45Sc", "quadrupole_coupling_size_MHz": 14.8, "highest_NQR_line_MHz": 3.03}, "In": {"Vzz_1e21_V_per_m2": -7.31, "asymmetry": 0.9, "Vzz_axis": "at 19° to its shortest bond (to F)", "isotope": "115In", "quadrupole_coupling_size_MHz": 136, "highest_NQR_line_MHz": 21.2}, "F1": {"Vzz_1e21_V_per_m2": 5.7, "asymmetry": 0.03}, "F2": {"Vzz_1e21_V_per_m2": 4.28, "asymmetry": 0.23}, "F3": {"Vzz_1e21_V_per_m2": -3.71, "asymmetry": 0.46}}}, "structure": {"cell": {"a": 14.3, "b": 5.981, "c": 8.263, "beta": 124.32}, "sites": [["Sc", "4a", 0, 0, 0], ["In", "8f", 0.1914, 0.4986, 0.3573], ["F", "4e", 0, 0.0135, 0.25], ["F", "8f", 0.0907, 0.2813, 0.0781], ["F", "8f", 0.1464, 0.1755, 0.6461]], "relaxed_in": "r²SCAN", "starting_structure": "a calculated one from the Alexandria database"}, "ground_state": {"method": "r²SCAN", "program": "dft", "energy_above_hull_meV_per_atom": 55, "magnetic_order": "none"}, "notes_on_the_results": {"notes": ["By Löwdin's projections, In's p orbital along the axis of Vzz holds 0.29 electrons, and the two across it 0.22 each on average. These counts move charge from anions to cations, so they compare only between sites with like neighbours, and to about 0.03 electron. In our tests an imbalance of under 0.2 electron followed the gradient poorly.", "Where the asymmetry is near 1, Vzz's sign and axis say little."]}, "run_times": {"this_property": ["r²SCAN single point with electric field gradients (16 atoms, 160 k-points): 9 s on 16 vCPUs (AMD EPYC).", "r²SCAN single point (16 atoms, 160 k-points): 12 s on 16 vCPUs (AMD EPYC).", "Together these used 5.6 vCPU-minutes."]}}